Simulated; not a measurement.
{"formula": "BaSn(OH)6", "space_group": "P2_1/c", "property": "dielectric response", "method": {"name": "r²SCAN perturbation theory, at 0 K", "program": "dft"}, "notes": ["Harmonic stretches of bonds to H lie several per cent above the real ones.", "Any group that turns in the real crystal, and would add to the static permittivity, is held here in one orientation.", "The indices and the reflectance, at normal incidence, hold well below the gap and above the vibrations, and the polarisability is by Clausius and Mossotti's relation. A single permittivity is a mean over directions, and the single index and the reflectance follow from the mean electronic permittivity. The principal indices are listed lowest first, and the birefringence is their spread.", "Tensors have x along a and y in the plane of a and b, and a Born tensor is that of the atom at its site's listed position, with a row for each direction of the field. An element's sites are numbered in the structure's order.", "The listed frequencies are harmonic, at Γ and transverse, with each degenerate set given once. Stability away from Γ wasn't calculated.", "The values leave out spin–orbit coupling.", "The remaining notes are on the crystal's structure and ground state.", "The gap in r²SCAN is typically 20 to 30% too narrow, by our tests."], "caution": "Some of these results are doubtful; see the notes after them.", "structure": {"cell": {"a": 9.361, "b": 6.38, "c": 11.023, "beta": 118.27}, "sites": [["Ba", "4e", 0.1792, 0.0036, 0.7174], ["Sn", "2a", 0, 0, 0], ["Sn", "2d", 0.5, 0, 0.5], ["O", "4e", 0.0432, 0.5965, 0.693], ["O", "4e", 0.0901, 0.7123, 0.9807], ["O", "4e", 0.2213, 0.1486, 0.0818], ["O", "4e", 0.2873, 0.1585, 0.3944], ["O", "4e", 0.3726, 0.717, 0.455], ["O", "4e", 0.4946, 0.0214, 0.6886], ["H", "4e", 0.1309, 0.512, 0.7635], ["H", "4e", 0.1848, 0.7289, 0.9663], ["H", "4e", 0.261, 0.2211, 0.4632], ["H", "4e", 0.3088, 0.0713, 0.1569], ["H", "4e", 0.4241, 0.6223, 0.5319], ["H", "4e", 0.4904, 0.1696, 0.7051]], "relaxed_in": "r²SCAN", "starting_structure": "a measured one from the Crystallography Open Database"}, "values": {"static_permittivity": 9.07, "electronic_permittivity": 2.81, "ionic_permittivity": 6.26, "refractive_index": 1.68, "principal_refractive_indices": [1.668, 1.673, 1.684], "birefringence": 0.016, "reflectance_below_the_gap": 0.064, "electronic_polarisability_Å3_per_formula_unit": 13.0, "static_permittivity_tensor": [[13.1, 0, -0.55], [0, 7.17, 0], [-0.55, 0, 6.96]], "electronic_permittivity_tensor": [[2.78, 0, 0.01], [0, 2.8, 0], [0.01, 0, 2.83]], "born_charges_e": [{"site": "Ba", "mean": 2.63, "tensor": [[2.39, 0.01, -0.02], [-0.02, 2.82, -0.02], [-0.12, 0.04, 2.68]]}, {"site": "Sn1", "mean": 3.76, "tensor": [[3.61, 0.03, 0.06], [0.02, 3.85, 0.11], [0.1, 0.05, 3.81]]}, {"site": "Sn2", "mean": 3.79, "tensor": [[3.8, 0.04, 0.02], [-0.06, 3.77, 0], [0.05, 0.06, 3.81]]}, {"site": "O1", "mean": -1.59, "tensor": [[-1.5, -0.02, 0.17], [-0.06, -1.45, -0.07], [0.14, 0.03, -1.82]]}, {"site": "O2", "mean": -1.62, "tensor": [[-1.61, 0.1, 0.05], [0.16, -1.72, 0.01], [-0.03, 0, -1.52]]}, {"site": "O3", "mean": -1.58, "tensor": [[-1.68, -0.18, -0.1], [-0.21, -1.5, -0.1], [-0.12, 0.02, -1.55]]}, {"site": "O4", "mean": -1.62, "tensor": [[-1.59, 0.32, -0.09], [0.26, -1.59, 0.03], [-0.2, 0.08, -1.68]]}, {"site": "O5", "mean": -1.45, "tensor": [[-1.58, -0.31, -0.08], [-0.25, -1.57, -0.28], [-0.09, -0.32, -1.18]]}, {"site": "O6", "mean": -1.43, "tensor": [[-1.51, 0.09, 0.12], [0.14, -1.02, 0.07], [0.15, 0.03, -1.76]]}, {"site": "H1", "mean": 0.54, "tensor": [[0.42, -0.18, 0.21], [-0.15, 0.48, -0.21], [0.26, -0.37, 0.74]]}, {"site": "H2", "mean": 0.54, "tensor": [[1.05, 0.11, -0.09], [-0.06, 0.27, 0.02], [-0.05, 0.01, 0.32]]}, {"site": "H3", "mean": 0.59, "tensor": [[0.64, -0.32, -0.48], [-0.29, 0.53, 0.33], [-0.3, 0.2, 0.61]]}, {"site": "H4", "mean": 0.52, "tensor": [[0.45, -0.18, 0.29], [-0.12, 0.35, -0.12], [0.28, -0.23, 0.75]]}, {"site": "H5", "mean": 0.33, "tensor": [[0.41, 0.02, -0.06], [-0.02, 0.33, 0.03], [-0.02, 0.07, 0.26]]}, {"site": "H6", "mean": 0.34, "tensor": [[0.41, -0.06, 0.04], [-0.05, 0.28, 0], [0.04, 0.06, 0.33]]}], "infrared_active_frequencies_cm-1": [36, 47, 57, 64, 71, 72, 83, 98, 112, 115, 120, 122, 126, 131, 136, 157, 170, 181, 185, 207, 217, 226, 228, 229, 236, 241, 242, 244, 245, 252, 274, 280, 280, 295, 303, 305, 320, 321, 333, 349, 356, 435, 441, 465, 473, 480, 488, 496, 499, 521, 523, 532, 532, 564, 577, 737, 759, 791, 798, 800, 803, 856, 868, 887, 890, 921, 930, 1007, 1022, 1037, 1043, 1074, 1090, 1164, 1170, 3299, 3310, 3409, 3411, 3457, 3457, 3475, 3477, 3735, 3742, 3783, 3783], "permittivity_that_each_adds": [0.53, 0.02, 0.46, 0.04, 0.77, 0.03, 0.06, 0.4, 0.0, 0.01, 0.18, 0.21, 0.0, 0.09, 0.45, 0.04, 0.02, 0.03, 0.05, 0.07, 0.23, 0.19, 0.01, 0.16, 0.0, 0.01, 0.13, 0.44, 0.05, 0.32, 0.02, 0.01, 0.05, 0.19, 0.05, 0.07, 0.01, 0.0, 0.07, 0.01, 0.02, 0.1, 0.01, 0.0, 0.06, 0.15, 0.05, 0.03, 0.03, 0.01, 0.04, 0.01, 0.0, 0.0, 0.05, 0.04, 0.02, 0.01, 0.01, 0.02, 0.03, 0.0, 0.02, 0.0, 0.0, 0.0, 0.02, 0.0, 0.02, 0.0, 0.0, 0.0, 0.01, 0.01, 0.0, 0.02, 0.01, 0.0, 0.01, 0.01, 0.0, 0.0, 0.01, 0.0, 0.0, 0.0, 0.0], "other_optical_frequencies_cm-1": [46, 73, 89, 90, 95, 107, 118, 123, 144, 149, 162, 163, 186, 190, 197, 202, 212, 232, 241, 254, 265, 278, 291, 298, 304, 307, 328, 334, 340, 352, 392, 400, 420, 430, 440, 445, 456, 458, 495, 507, 526, 527, 540, 546, 550, 554, 736, 738, 789, 789, 808, 813, 850, 855, 879, 883, 912, 944, 995, 1008, 1026, 1043, 1080, 1096, 1161, 1171, 3298, 3316, 3409, 3416, 3460, 3474, 3488, 3493, 3735, 3743, 3779, 3780], "highest_polar_longitudinal_frequency_cm-1": 3784}, "ground_state": {"method": "r²SCAN", "program": "dft", "energy_above_hull_meV_per_atom": 0, "magnetic_order": "none"}, "notes_on_the_results": {"notes": ["Of the 6.26 that the ions add to the mean permittivity, 0.77 comes from the vibration at 71 cm⁻¹ (kinetic energy 51% Ba, 28% Sn and 19% O) and 0.53 from that at 36 cm⁻¹ (44% O, 39% Sn and 11% H). The polar vibrations' mean frequency, weighted by what each adds and taken over inverse squares, is 85 cm⁻¹.", "The lowest optical vibration's kinetic energy is 44% O, 39% Sn and 11% H, and the highest one's 94% H.", "The lowest vibration at Γ, at 36 cm⁻¹, is too near zero to tell whether the crystal would distort.", "The structure's symmetry forbids piezoelectricity."], "on_the_method": {"known_error": "In our tests against measurements, in r²SCAN, electronic permittivities of main-group and closed-shell compounds were typically 4% too high (65 crystals), and static ones under 20 were 4% off (85, mostly measured at room temperature), but no tested crystal was molecular or hydrogen-bonded."}}, "run_times": {"this_property": ["r²SCAN DFPT Γ-point phonons, permittivity and Born charges with their ground state (56 atoms, 18 k-points, further k-points of its own for the field's response): 3.2 min on 16 vCPUs (Intel Xeon)."]}}